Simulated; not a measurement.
{"conductor": "W (bcc)", "boundary": "Σ51 (772)[1-10] symmetric tilt boundary", "disorientation_deg": 22.8, "series": ["The resistance of grain boundaries in W (bcc): symmetric tilt about [1-10]", "The resistance of the Σ51 (772)[1-10] symmetric tilt boundary in cubic conductors"], "method": "Landauer transmission at zero bias between two semi-infinite perfect crystals, from plane-wave PAW DFT in our DFT code, in r²SCAN, PBEsol, LAK (the meta-GGA of Lebeda, Aschebrock and Kümmel) and PBEsol+SOC (with spin–orbit coupling), all on one structure. The junction's potential comes from a slab of 156 atoms, with about 15 Å or more of each crystal, k-points that span 38 Å or more, a Gaussian smearing of 0.1 eV and no search for lower electronic states. Each crystal's potential comes from a bulk run of its own. The plane waves fade out smoothly around 330 eV in r²SCAN, 330 eV in PBEsol, 570 eV in LAK and 330 eV in PBEsol+SOC. The conductance per area, G, is averaged over the electrons' energies at 300 K, with the atoms at rest, and is summed over 482 inequivalent k-points in r²SCAN, which the program refined. With G₁ and G₂ the perfect crystals' ballistic conductances, the specific resistance is 1/G − (1/G₁ + 1/G₂)/2, a formula that takes the arriving electrons' directions to be randomised. 1 fΩ m² is 10⁻¹⁵ Ω m². In r²SCAN, PBEsol, LAK and PBEsol+SOC we left out the program's second self-consistent run, at 300 K and on refined k-points.", "structure_found_by": "The clean boundary is flat, ordered and at 0 K. 3,671 trials on interatomic potentials, ranked by the learned potential PET-MAD, proposed its forms. r²SCAN relaxed the best in a periodic bicrystal, whose boundaries are about 13 Å apart, and this is the lowest that ended soundly, or the simplest that ties with it. It was then set between two perfect crystals at r²SCAN's lattice, which were held at the offset of that bicrystal's grains, and r²SCAN relaxed the 19 Å between them again, in a slab with about 7 Å or more of each.", "tests": "On 15 ordered grain boundaries in 11 conductors, 25 Å of each crystal in the slab changed the resistance by at most 0.5%. Relaxing a region about 10 Å thicker around each of those boundaries changed its resistance by at most 2%. As a second code, SIESTA with TBtrans repeated 200 of our smaller ordered boundaries in PBEsol, on the same structures and by the same formula. Of those, 95 had a guest, and 183 were drawn at random. It gave no result on 2 more. Our DFT code's whole resistance differed from SIESTA's by a median 1.3%, and by at most 20%.", "lab_check": "This method missed its lab check. As a share of what measured polycrystals show for each boundary crossed, which is itself uncertain by up to twofold, the median resistance of clean coincidence boundaries was about 90% in Al, 20% in Cu and 20% in Ni. Against less certain measurements it was about 50% in Au and 80% in Mo. Aluminium's coherent twin resisted 9 times as much as in its one measurement, in each of two programs. Earlier studies by this method missed too, as real boundaries in bulk metals resisted more than the calculated ones.", "doubts": ["Some of these results are doubtful; see the notes after them."], "results": {"r²SCAN": {"specific_resistance_fOhm_m2": 1.69, "conductance_per_fOhm_m2": 0.3431, "perfect_crystal's_ballistic_conductance_per_fOhm_m2": 0.817, "percent_of_channels_reflected": 58.0, "program's_estimate_of_the_k_sum's_error_in_the_conductance_percent": 0.7}, "PBEsol": {"specific_resistance_fOhm_m2": 1.51, "conductance_per_fOhm_m2": 0.3816, "perfect_crystal's_ballistic_conductance_per_fOhm_m2": 0.9, "percent_of_channels_reflected": 57.6, "program's_estimate_of_the_k_sum's_error_in_the_conductance_percent": 0.7}, "LAK": {"specific_resistance_fOhm_m2": 2.1, "conductance_per_fOhm_m2": 0.2849, "perfect_crystal's_ballistic_conductance_per_fOhm_m2": 0.711, "percent_of_channels_reflected": 59.9, "program's_estimate_of_the_k_sum's_error_in_the_conductance_percent": 0.7}, "PBEsol+SOC": {"specific_resistance_fOhm_m2": 1.82, "conductance_per_fOhm_m2": 0.3204, "perfect_crystal's_ballistic_conductance_per_fOhm_m2": 0.766, "percent_of_channels_reflected": 58.2, "program's_estimate_of_the_k_sum's_error_in_the_conductance_percent": 0.8}}, "range_across_methods_as_percent_of_their_mean": 33.3, "resistivity_that_one_such_boundary_across_a_line_every_10_nm_would_add_uOhm_cm": {"r²SCAN": 16.9, "PBEsol": 15.1, "LAK": 21.0, "PBEsol+SOC": 18.2}, "copper_calculated_likewise": {"boundary": "Σ5 (210)[001] symmetric tilt boundary", "specific_resistance_fOhm_m2": {"r²SCAN": 0.142, "PBEsol": 0.14, "LAK": 0.146}, "this_boundary's_over_that": {"r²SCAN": 12, "PBEsol": 11, "LAK": 14}}, "the_boundary": {"about": "In r²SCAN, for the clean boundary in the periodic bicrystal. A bond joins atoms within 3.83 Å. An atom is disturbed if its neighbours lie, as a root mean square, over a tenth of the shortest bond from their places in either grain.", "lattice_constants_A": [3.169, 3.169, 3.169], "energy_J_m2": 2.699, "excess_volume_A3_per_A2": 0.32, "repeat's_area_A2": 50.7, "the_boundary's_plane_is": "a glide plane", "disturbed_atoms_per_nm2": 31.6, "net_bonds_missing_per_nm2": 11.8, "shortest_distances_A": {"bicrystal": {"W–W": 2.48}, "bulk": {"W–W": 2.74}}}, "its_electrons": {"method": "r²SCAN", "percent_reflected_at_0.15_eV_below_the_Fermi_level_at_it_and_0.15_eV_above": [56, 58, 61], "least_and_most_Bader_charge_e": {"between_the_crystals": {"W": [-0.18, 0.14]}, "in_the_lower_crystal": {"W": 0.02}}}, "structure": {"repeat_in_the_plane_A": [[4.4816, 0.0, 0.0], [0.0, 11.3156, 0.0]], "lower_crystal": {"fills_the_heights_below_A": 2.986, "vectors_A": [[-4.4816, 0.0, 0.0], [0.0, -11.3156, 0.0], [2.2408, -1.5531, 0.3138]], "atoms_A": [["W", 0.0, 8.487, 6.281]]}, "atoms_between_A": [["W", 0.0, 1.385, 3.138], ["W", 2.241, 11.147, 3.447], ["W", 0.0, 9.59, 3.759], ["W", 2.241, 8.041, 4.085], ["W", 0.0, 6.491, 4.407], ["W", 2.241, 4.951, 4.727], ["W", 0.0, 3.405, 5.032], ["W", 2.241, 1.855, 5.326], ["W", 0.0, 0.285, 5.631], ["W", 2.241, 10.035, 5.935], ["W", 0.0, 8.473, 6.283], ["W", 2.241, 6.921, 6.617], ["W", 0.0, 5.38, 6.954], ["W", 2.241, 3.843, 7.254], ["W", 0.0, 2.29, 7.525], ["W", 2.241, 0.734, 7.78], ["W", 0.0, 10.476, 8.109], ["W", 2.241, 8.916, 8.443], ["W", 0.0, 7.364, 8.853], ["W", 2.241, 5.813, 9.193], ["W", 0.0, 4.277, 9.517], ["W", 2.241, 2.73, 9.7], ["W", 0.0, 1.125, 9.966], ["W", 2.241, 10.889, 10.199], ["W", 0.0, 9.469, 10.675], ["W", 2.241, 7.971, 10.897], ["W", 0.0, 6.202, 11.433], ["W", 2.241, 4.602, 11.854], ["W", 2.241, 1.341, 11.944], ["W", 0.0, 2.908, 11.954], ["W", 0.0, 8.565, 13.168], ["W", 2.241, 6.999, 13.178], ["W", 2.241, 10.26, 13.268], ["W", 0.0, 0.544, 13.69], ["W", 2.241, 2.313, 14.225], ["W", 0.0, 3.811, 14.448], ["W", 2.241, 5.231, 14.924], ["W", 0.0, 6.783, 15.157], ["W", 2.241, 8.388, 15.422], ["W", 0.0, 9.935, 15.605], ["W", 2.241, 0.156, 15.929], ["W", 0.0, 1.707, 16.27], ["W", 2.241, 3.258, 16.679], ["W", 0.0, 4.818, 17.013], ["W", 2.241, 6.391, 17.342], ["W", 0.0, 7.948, 17.597], ["W", 2.241, 9.501, 17.868], ["W", 0.0, 11.037, 18.168], ["W", 2.241, 1.263, 18.506], ["W", 0.0, 2.816, 18.84], ["W", 2.241, 4.378, 19.188], ["W", 0.0, 5.943, 19.492], ["W", 2.241, 7.513, 19.797], ["W", 0.0, 9.063, 20.091], ["W", 2.241, 10.609, 20.395], ["W", 0.0, 0.833, 20.716], ["W", 2.241, 2.383, 21.037], ["W", 0.0, 3.932, 21.363], ["W", 2.241, 5.489, 21.675], ["W", 0.0, 7.042, 21.984]], "upper_crystal": {"fills_the_heights_above_A": 22.137, "vectors_A": [[4.4816, 0.0, 0.0], [0.0, 11.3156, 0.0], [-2.2408, 1.5531, 0.3138]], "atoms_A": [["W", 0.0, 2.829, 18.842]]}}, "notes_on_the_results": {"doubts": ["In the transmission's longer slab r²SCAN leaves a force of 0.13 eV/Å on a relaxed atom."]}, "run_times": ["r²SCAN relaxation between two leads, in our DFT code (104 atoms): 18 s on one H100.", "r²SCAN transmission in our DFT code (156 atoms): 124 s on one H100.", "PBEsol transmission in our DFT code (156 atoms): 124 s on one H100.", "LAK transmission in our DFT code (156 atoms): 187 s on one H100.", "PBEsol+SOC transmission in our DFT code (156 atoms): 608 s on one H100."]}